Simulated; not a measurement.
{"formula": "CoZn13", "space_group": "C2/m", "property": "phonon spectrum", "method": {"name": "harmonic phonons by finite displacements in r²SCAN", "program": "Our DFT code for the forces and phonopy 4.13 for the interpolation, with our own scripts for the force constants and sums", "known_error": "In our tests of r²SCAN, 11 of 136 crystals with a measured structure had an imaginary mode, and in 7 crystals whose lowest mode was at 20i to 73i cm⁻¹, VASP's lay within 9 cm⁻¹ of it."}, "notes": ["The force constants are from frozen waves at 9 distinct wavevectors, on a superlattice that is at least 12 Å across. The softest waves were calculated again with more k-points.", "The electrons are smeared by 0.15 eV, which weakens any anomaly that comes from the Fermi surface.", "The zone's boundary is listed only where a wave doubles the cell.", "In a metal an imaginary mode can depend on the functional: in our test on a compound without moments, one of about 70i cm⁻¹ in r²SCAN was a real 75 in PBEsol.", "The k-points can move a metal's low modes far: in our tests a denser mesh raised one by half in one metal, and made a large imaginary one real in another.", "The dispersion's lines are in the reciprocal axes of the conventional cell, and run from Γ up to the wave that doubles the primitive cell. A point with * is interpolated, which is least sure for the lowest branches, and can make a real mode imaginary.", "A negative frequency is an imaginary one.", "Wavevectors q are in the reciprocal axes of the conventional cell."], "caution": "Some of these results are doubtful; see the notes after them.", "values": {"has_imaginary_modes": true, "most_imaginary_frequency_cm-1": -22, "most_imaginary_at": "q = (1/2, 1/2, 1/2)", "highest_frequency_cm-1": 269, "optical_frequencies_at_gamma_cm-1": [57, 69, 72, 79, 79, 80, 88, 90, 93, 105, 106, 108, 109, 115, 125, 131, 131, 138, 146, 147, 152, 156, 157, 168, 170, 171, 176, 178, 181, 182, 183, 201, 203, 218, 229, 236, 237, 242, 265], "frequencies_at_zone_boundary_cm-1": {"q = (1/2, 1/2, 1/2)": [-22, 45, 50, 64, 66, 70, 71, 82, 87, 91, 94, 102, 109, 111, 112, 114, 119, 126, 127, 130, 132, 134, 136, 144, 154, 154, 166, 169, 173, 175, 180, 186, 188, 192, 201, 214, 214, 231, 232, 233, 242, 251], "q = (0, 0, 1/2)": [32, 41, 53, 65, 78, 78, 79, 82, 86, 89, 90, 92, 98, 103, 108, 112, 115, 118, 130, 132, 136, 136, 137, 138, 155, 155, 165, 166, 170, 173, 177, 181, 185, 205, 207, 211, 217, 227, 232, 235, 243, 253], "q = (1, 0, 1/2)": [32, 44, 47, 70, 72, 74, 78, 78, 89, 92, 96, 105, 109, 112, 113, 117, 121, 123, 126, 127, 132, 141, 145, 146, 150, 155, 162, 169, 173, 177, 188, 194, 195, 200, 204, 206, 210, 215, 234, 234, 239, 252], "q = (1/2, 1/2, 0)": [40, 46, 55, 67, 68, 74, 81, 81, 85, 86, 94, 101, 104, 105, 111, 115, 115, 127, 131, 133, 137, 139, 144, 147, 157, 162, 165, 165, 169, 174, 178, 180, 186, 186, 199, 201, 210, 215, 237, 246, 254, 267], "q = (1, 0, 0)": [57, 62, 64, 65, 71, 71, 74, 84, 85, 90, 92, 94, 103, 105, 112, 112, 118, 134, 134, 135, 145, 146, 147, 152, 155, 157, 158, 168, 172, 178, 179, 183, 184, 184, 187, 197, 198, 206, 239, 248, 253, 269]}, "dispersion_cm-1": {"(ζ, 0, 0)": {"ζ = 0": [0, 0, 0, 57, 69, 72, 79, 79, 80, 88, 90, 93, 105, 106, 108, 109, 115, 125, 131, 131, 138, 146, 147, 152, 156, 157, 168, 170, 171, 176, 177, 181, 182, 183, 201, 203, 218, 229, 236, 237, 242, 265], "ζ = 1/2*": [39, 40, 59, 60, 68, 74, 77, 80, 86, 86, 93, 99, 101, 102, 107, 110, 111, 131, 133, 134, 135, 143, 154, 154, 156, 159, 166, 168, 172, 175, 176, 179, 181, 184, 201, 202, 207, 215, 233, 243, 252, 267], "ζ = 1": [57, 62, 64, 65, 71, 71, 74, 84, 85, 90, 92, 94, 103, 105, 112, 112, 118, 134, 134, 135, 145, 146, 147, 152, 155, 157, 158, 168, 172, 178, 179, 183, 184, 184, 187, 197, 198, 206, 239, 248, 253, 269]}, "(0, ζ, 0)": {"ζ = 0": [0, 0, 0, 57, 69, 72, 79, 79, 80, 88, 90, 93, 105, 106, 108, 109, 115, 125, 131, 131, 138, 146, 147, 152, 156, 157, 168, 170, 171, 176, 177, 181, 182, 183, 201, 203, 218, 229, 236, 237, 242, 265], "ζ = 1/2*": [45, 52, 53, 55, 69, 77, 78, 79, 86, 88, 95, 96, 100, 103, 112, 112, 117, 131, 133, 137, 139, 141, 143, 149, 154, 159, 166, 168, 170, 173, 178, 180, 185, 187, 195, 200, 211, 215, 240, 248, 251, 267], "ζ = 1": [57, 62, 64, 65, 71, 71, 74, 84, 85, 90, 92, 94, 103, 105, 112, 112, 118, 134, 134, 135, 145, 146, 147, 152, 155, 157, 158, 168, 172, 178, 179, 183, 184, 184, 187, 197, 198, 206, 239, 248, 253, 269]}, "(0, 0, ζ)": {"ζ = 0": [0, 0, 0, 57, 69, 72, 79, 79, 80, 88, 90, 93, 105, 106, 108, 109, 115, 125, 131, 131, 138, 146, 147, 152, 156, 157, 168, 170, 171, 176, 177, 181, 182, 183, 201, 203, 218, 229, 236, 237, 242, 265], "ζ = 1/4": [37, 40, 55, 61, 71, 71, 74, 78, 81, 88, 93, 98, 100, 102, 109, 111, 116, 123, 125, 130, 132, 137, 146, 146, 152, 160, 164, 167, 175, 175, 181, 181, 191, 195, 201, 207, 214, 222, 230, 240, 250, 257], "ζ = 1/2": [32, 41, 53, 65, 78, 78, 79, 82, 86, 89, 90, 92, 98, 103, 108, 112, 115, 118, 130, 132, 136, 136, 137, 138, 155, 155, 165, 166, 170, 173, 177, 181, 185, 205, 207, 211, 217, 227, 232, 235, 243, 253]}}, "density_of_states": {"bin_width_cm-1": 20, "percent_of_modes": [0, 2, 5, 10, 11, 12, 12, 9, 12, 8, 7, 4, 5, 1], "percent_imaginary": 0.2}, "mean_frequency_cm-1": null, "zero_point_energy_meV_per_atom": null, "vibrational_entropy_J_per_K_mol_atoms": null, "isochoric_heat_capacity_J_per_K_mol_atoms": null}, "structure": {"cell": {"a": 10.587, "b": 7.459, "c": 4.985, "beta": 100.81}, "sites": [["Co", "2a", 0, 0, 0], ["Zn", "2c", 0, 0, 0.5], ["Zn", "4i", 0.2219, 0, 0.8695], ["Zn", "4i", 0.3867, 0, 0.5662], ["Zn", "8j", 0.0765, 0.2928, 0.8162], ["Zn", "8j", 0.1766, 0.1798, 0.2995]], "relaxed_in": "r²SCAN", "starting_structure": "a measured one from the Crystallography Open Database"}, "ground_state": {"method": "r²SCAN", "program": "our DFT code", "energy_above_hull_meV_per_atom": 0, "magnetic_order": "none"}, "notes_on_the_results": {"notes": ["There are imaginary modes at 1 of the 9 wavevectors that were calculated. The lowest calculated mode is 22i cm⁻¹ at q = (1/2, 1/2, 1/2). It has 100% of its kinetic energy on Zn. Zn moves furthest. So the crystal, as calculated, would probably distort at 0 K, unless zero-point motion prevents it. Heat can make such a structure stable, which harmonic phonons can't show.", "The sums over the modes don't count as values, since they need every mode to be real. With every imaginary mode, which is 0.2% of all, taken as a real one of the same size, the sums over the zone give a mean frequency of 141 cm⁻¹, a zero-point energy of 26.2 meV per atom, and at 298 K an entropy of 37.8 and a heat capacity of 23.9 J/(K·mol of atoms)."]}, "run_times": {"this_property": ["Our DFT code, r²SCAN single point, 203 runs: from 30 s (14 atoms, 480 k-points) to 11 min (28 atoms, 560 k-points) on 16 vCPUs, summing to 12 h.", "phonopy, phonon spectrum and thermal properties from given force constants (14 atoms): 3 s on 4 vCPUs (AMD EPYC).", "phonopy, phonon density of states from given force constants (14 atoms): 2 s on 4 vCPUs (AMD EPYC).", "phonopy, phonon dispersion from given force constants (14 atoms): 2 s on 4 vCPUs (AMD EPYC).", "Together these used 196 vCPU-hours."]}}